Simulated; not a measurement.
{"formula": "Na4AgF5", "space_group": "Immm", "property": "point defect", "of": {"defect": "interstitial Ag"}, "method": {"name": "HSE06 supercell at one k-point, with the atoms held where r²SCAN left them after a search in PBEsol, and corrected for its size", "program": "VASP 6.6.1, with our DFT code for the band gap and the permittivities, and pydefect 0.10.1 for the correction"}, "notes": ["Charges from +3 to −1 were calculated, in a supercell of 60 atoms whose images lie 9.8 Å apart. There, at one mean-value k-point, away from Γ, VASP relaxed ten defect structures with PBEsol, and then, with r²SCAN, the best at each charge that the defect held. A relaxation stops, often at its first step in the second functional, once it is predicted to gain under 4 meV more in the first or 8 meV in the second, and that gain is counted. One that runs out of steps may have up to 50 meV left. The size correction (after Kumagai and Oba) uses a static permittivity of 5.4 to 6.7 by axis.", "Where Ag has a partly filled d or f shell, its levels are less sure, since its structures and spins come from semilocal functionals, and a hybrid too can misplace such a shell.", "Only its likeliest places were calculated, so a lower one may have been missed. Only the nearest neighbours are listed, so longer bonds may be left out.", "The remaining notes are on the crystal's structure and ground state.", "r²SCAN puts Cu's and Ag's filled d levels too high, so such a compound's gap is typically 1 to 2 eV too narrow, and can close."], "caution": "Some of these results are doubtful; see the notes after them.", "structure": {"cell": {"a": 3.266, "b": 4.675, "c": 16.746}, "sites": [["Na", "4i", 0, 0, 0.2043], ["Na", "4i", 0, 0, 0.3977], ["Ag", "2a", 0, 0, 0], ["F", "2d", 0.5, 0, 0.5], ["F", "4j", 0.5, 0, 0.1116], ["F", "4j", 0.5, 0, 0.3012]], "relaxed_in": "r²SCAN", "starting_structure": "a calculated one, made by putting other elements into a structure from the Materials Project or the Crystallography Open Database and relaxing it with the learned potential PET-OMat"}, "values": {"host_band_gap_eV": 3.68, "stable_charges": [1, -1], "transition_levels": [{"charges": "+1/-1", "above_valence_band_eV": 2.67, "below_conduction_band_eV": 1.01}]}, "ground_state": {"method": "r²SCAN", "program": "our DFT code", "energy_above_hull_meV_per_atom": 15, "magnetic_order": "none"}, "notes_on_the_results": {"notes": ["VASP then ran HSE06 on three of the defect's structures and on the perfect cell, with the atoms held. Those are the states that were stable in r²SCAN or might become so, with any other spin that lay lowest in PBEsol but that neither of the two could hold, and the hybrid hasn't tested any other charge. The valence-band top is the perfect cell's highest level, moved by r²SCAN's step from its k-point to the true top, and the gap of 3.7 eV is HSE06's by our DFT code.", "As the Fermi level rises through the gap, the defect's charge goes from +1 to −1. (+1/−1) lies 2.67 eV above the valence-band top and 1.01 eV below the conduction-band bottom. It takes more than one electron at once (negative U), and there the charge 0 lies 0.16 eV higher.", "Counting from the valence-band top, the study from r²SCAN's energies, in the same gap, has (+1/0) at 2.03 eV; (0/−1) unsettled at 3.18 eV. That study's energy at a charge of 0 isn't plain r²SCAN's, whose self-interaction tends to spread a carrier. The trapped electron's energy is taken from its orbital, as calculated in the same structure without that carrier. Not all of that study's levels are settled.", "At a charge of +1, it has 3 F at 2.13 to 2.28 Å and 2 Ag at 2.52 Å, and one Ag atom has moved 1.3 Å away from it. At a charge of −1, it has 3 F at 2.23 to 2.51 Å, 1 Ag at 2.49 Å and 1 Na at 2.70 Å, and 3 Ag atoms have moved 0.8 to 0.9 Å off their sites.", "With self-interaction taken out, the study in r²SCAN traps an electron 1.65 eV from the conduction-band bottom, at a charge of 0. Methods can differ by half an eV or more on such a carrier, even on one structure.", "HSE06 often makes so wide a gap too narrow, by a few tenths of an eV or, in the widest, by over 2 eV, so levels may lie further from one edge or both than is given, and one just inside the true gap may be missed."], "on_the_method": {"known_error": "This sort of defect wasn't checked systematically, but donors' levels deeper than 0.1 eV were 0.3 eV from measured ones on average, and anion vacancies' 0.5 eV."}}, "run_times": {"this_property": ["Our DFT code, r²SCAN single point (10 atoms, 80 k-points): 6 s on 4 vCPUs (Intel Xeon).", "Our DFT code, HSE06 single point with band energies (10 atoms, 100 k-points, bands at 1 k-point): 17 s on 16 vCPUs (AMD EPYC).", "Our DFT code, r²SCAN single point with band energies (10 atoms, 200 k-points, bands at 4 k-points): 12 s on 4 vCPUs (Intel Xeon).", "Our DFT code, r²SCAN DFPT Γ-point phonons, permittivity and Born charges with their ground state (10 atoms, 80 k-points, further k-points of its own for the field's response): 33 s on 16 vCPUs (Intel Xeon).", "pydefect, finite-size charge corrections, 16 runs: 2 to 3 s each on 4 vCPUs, summing to 34 s.", "Its runs, timed or not, include those on the perfect crystal, and the semilocal search for the defect's structures."]}}